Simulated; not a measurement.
{"material": "amorphous Ge₀.₇Hf₀.₃O₂ on monolayer MoTe₂", "family": "amorphous insulators on monolayer channels", "design": {"channel": "MoTe2", "host": "Ge", "guest": "Hf", "share": 0.3, "nitrogen": 0}, "what": "one periodic stack of amorphous Ge₀.₇Hf₀.₃O₂ and monolayer MoTe₂, with two interfaces", "formula": "Hf15Mo12Ge35H8O104Te24", "method": "A stack is periodic, with one perfect trigonal prismatic sheet of 12 formula units between the two faces of a film of the insulator. The film was melted and quenched alone by the learned potential PET-MAD, with every mass set to 25 u, and four hydrogens on each face, which extra anions balance (two H₂O in an oxide). Restraints kept it within 21 Å, the anions apart, and each hydrogen on an anion near its face. That potential, with D3's dispersion, laid the sheet on the film and set the stack's height. Then r²SCAN+rVV10 relaxed its atoms for up to about eight steps at Γ, and r²SCAN at one other k-point lined up the sheet and the film's middle by the potentials at their atoms. The insulator's edges are medians over 6 cells of the glass alone, which PET-MAD quenched and r²SCAN relaxed. They are from PBE0 with 1/ε∞ of exact exchange, in one snapshot of PET-MAD's zero-point and 300 K vibrations. The sheet is cut from the 2H crystal, as r²SCAN+rVV10 relaxes that. Its edges are the free sheet's in HSE06, each moved as spin–orbit coupling moves r²SCAN's. The code is our DFT code, but for the crystal, the spin–orbit shifts and the glass's ε∞, which are VASP's.", "check_against_measurements": {"summary": "This method failed its check, against 20 barriers for holes by photoemission on MoS₂ and WS₂ of one or more layers. A change of insulator was 1.31 eV off (root mean square), where 0.5 was allowed and predicting no change gives 1.28. The values were 1.0 eV off, and the worst, one each of TiO₂ and ZnO, 2.5 eV. Three changes of channel on silica were 0.95 eV off, against 0.57. Six conduction edges by internal photoemission were from 0.4 eV too low to 1.4 eV too high. These figures are from before hydrogen was tethered to the anions in the melt. The channel's gap, which the barrier for electrons subtracts, is unchecked, as are the density, the permittivity and the bonds.", "properties": {}}, "caveats": ["The barriers rest on the dipoles of the film's faces, which the potential and the assumed amount of hydrogen set, and the standard errors leave that out. The potential feels no long-range field, and nothing keeps a film unpolarised. So a stack's barriers are for the film's middle, between faces whose own can differ by 2 eV. An insulator that is grown on a sheet may meet it quite differently, and its screening of the sheet's gap isn't included.", "A stack has a gap if r²SCAN gives it over 0.3 eV at its one k-point. The others are averaged in, and the mean is unsound if they are the majority.", "By our own rule, a cell is partly crystallised if its cations' strongest Bragg peak is over half a perfect crystal's. Glassy ones have 0.15 to 0.4 of it, and some lie between.", "The hybrid's gaps of these glasses can miss those of real films by about 2 eV either way. Silica's is 9.9 eV against a measured 8.9 (Afanas'ev and Stesmans, 2000).", "The quick quench leaves defects in some films, such as molecules of water, or silicon with under four anions."], "this_stack": {"electron_barrier_ev": 0.928, "hole_barrier_ev": 4.281, "r2scan_gap_at_one_k_point_ev": 1.276}, "mean_of_all_stacks": {"electron_barrier_ev": 0.356, "hole_barrier_ev": 4.856, "percent_with_a_gap": 93.75}, "partly_crystallised": false, "strongest_bragg_peak_of_the_cations": 0.247, "closest_pair_across_without_hydrogen": {"atoms": "Te–O", "angstrom": 3.03}, "hydrogens_on_no_anion": 0, "oxygens_with_two_or_more_hydrogens": 1, "quench_ps": 15.0, "structure_from_learned_potential": {"lattice_angstrom": [[12.271, 0.0, 0.0], [-6.135, 10.627, 0.0], [0.0, 0.0, 28.149]], "sites_fractional": [["Mo", 0.1587, 0.6616, 0.0711], ["Te", 0.8244, 0.3282, 0.0067], ["Te", 0.8239, 0.3269, 0.1352], ["Mo", 0.3238, 0.9937, 0.0692], ["Te", 0.9926, 0.6599, 0.0069], ["Te", 0.9917, 0.6623, 0.1348], ["Mo", 0.1566, 0.1611, 0.0691], ["Te", 0.8234, 0.8269, 0.0053], ["Te", 0.8244, 0.8276, 0.1337], ["Mo", 0.3247, 0.495, 0.0702], ["Te", 0.9898, 0.1613, 0.0061], ["Te", 0.9908, 0.16, 0.1341], ["Mo", 0.491, 0.8279, 0.0706], ["Te", 0.1575, 0.4945, 0.007], ["Te", 0.1579, 0.494, 0.1346], ["Mo", 0.4901, 0.3271, 0.0705], ["Te", 0.1566, 0.9936, 0.0055], ["Te", 0.1555, 0.9937, 0.1319], ["Mo", 0.6578, 0.6627, 0.0699], ["Te", 0.3257, 0.3286, 0.006], ["Te", 0.3215, 0.3265, 0.1334], ["Mo", 0.8245, 0.9939, 0.0701], ["Te", 0.4906, 0.6612, 0.006], ["Te", 0.4912, 0.6612, 0.1342], ["Mo", 0.6581, 0.1614, 0.0704], ["Te", 0.3241, 0.8263, 0.0062], ["Te", 0.325, 0.8298, 0.1343], ["Mo", 0.8259, 0.4946, 0.0709], ["Te", 0.4917, 0.1621, 0.0061], ["Te", 0.4897, 0.1585, 0.1332], ["Mo", 0.9892, 0.8263, 0.0693], ["Te", 0.6577, 0.4937, 0.0079], ["Te", 0.6594, 0.4971, 0.1332], ["Mo", 0.9904, 0.3275, 0.0708], ["Te", 0.6574, 0.9945, 0.0067], ["Te", 0.6586, 0.9948, 0.1344], ["Ge", 0.1494, 0.8395, 0.7733], ["O", 0.2017, 0.8059, 0.6384], ["O", 0.4377, 0.4225, 0.8185], ["Hf", 0.841, 0.2561, 0.4173], ["O", 0.1756, 0.5236, 0.7526], ["O", 0.403, 0.1107, 0.3867], ["Ge", 0.6839, 0.5623, 0.8808], ["O", 0.5263, 0.3307, 0.2152], ["O", 0.1776, 0.9427, 0.4843], ["O", 0.6032, 0.4469, 0.4722], ["O", 0.2107, 0.0959, 0.3235], ["O", 0.6887, 0.9617, 0.5155], ["O", 0.1316, 0.6867, 0.4485], ["Ge", 0.6466, 0.9637, 0.3583], ["O", 0.9995, 0.2264, 0.4166], ["O", 0.0941, 0.2892, 0.7052], ["Ge", 0.2728, 0.1168, 0.7997], ["O", 0.1139, 0.0702, 0.4115], ["Ge", 0.3634, 0.1623, 0.6107], ["O", 0.1832, 0.1474, 0.7559], ["O", 0.5545, 0.2461, 0.8368], ["O", 0.9222, 0.2048, 0.5225], ["O", 0.5607, 0.4114, 0.8997], ["O", 0.7222, 0.1814, 0.4725], ["O", 0.0943, 0.4362, 0.3381], ["Ge", 0.7541, 0.123, 0.5226], ["O", 0.1551, 0.3211, 0.8049], ["O", 0.4919, 0.1782, 0.2893], ["O", 0.1994, 0.535, 0.8452], ["O", 0.2689, 0.8885, 0.7313], ["Ge", 0.791, 0.2272, 0.6274], ["Hf", 0.94, 0.3149, 0.2947], ["Ge", 0.9287, 0.8549, 0.2952], ["O", 0.9094, 0.1111, 0.7637], ["O", 0.4011, 0.3583, 0.2889], ["O", 0.8456, 0.6854, 0.2888], ["Ge", 0.0103, 0.2262, 0.5741], ["O", 0.3058, 0.5896, 0.3784], ["O", 0.7564, 0.3953, 0.5388], ["O", 0.5825, 0.7713, 0.6116], ["O", 0.8078, 0.8194, 0.8266], ["O", 0.5838, 0.0566, 0.343], ["O", 0.7013, 0.1384, 0.5788], ["Ge", 0.5833, 0.7581, 0.7411], ["O", 0.8203, 0.6084, 0.9156], ["Hf", 0.4692, 0.6982, 0.4345], ["Ge", 0.524, 0.3302, 0.278], ["O", 0.6875, 0.6995, 0.738], ["Hf", 0.3041, 0.2003, 0.3836], ["O", 0.4115, 0.1837, 0.76], ["O", 0.3753, 0.7494, 0.478], ["O", 0.7735, 0.0601, 0.3949], ["O", 0.4992, 0.2955, 0.5899], ["Hf", 0.1474, 0.3977, 0.4061], ["Hf", 0.3304, 0.4802, 0.7883], ["O", 0.3222, 0.9376, 0.3111], ["O", 0.1859, 0.6796, 0.2974], ["O", 0.2769, 0.2213, 0.6403], ["O", 0.0043, 0.8253, 0.7642], ["Hf", 0.1551, 0.6444, 0.607], ["O", 0.1757, 0.5702, 0.5369], ["O", 0.3231, 0.0569, 0.564], ["O", 0.7286, 0.5749, 0.385], ["Ge", 0.8535, 0.4417, 0.7531], ["O", 0.1165, 0.3295, 0.2543], ["O", 0.954, 0.2894, 0.6169], ["O", 0.7705, 0.357, 0.6356], ["O", 0.3497, 0.6774, 0.6168], ["O", 0.6192, 0.7392, 0.4722], ["O", 0.7511, 0.1404, 0.6788], ["O", 0.1685, 0.3401, 0.5628], ["Ge", 0.4537, 0.6239, 0.5955], ["O", 0.6082, 0.0936, 0.7691], ["O", 0.269, 0.041, 0.2291], ["Ge", 0.5716, 0.2096, 0.7782], ["Hf", 0.3527, 0.2732, 0.704], ["O", 0.0703, 0.8496, 0.2805], ["O", 0.877, 0.6067, 0.4766], ["O", 0.8349, 0.8528, 0.5394], ["O", 0.9572, 0.1385, 0.3239], ["O", 0.5956, 0.8901, 0.8861], ["Hf", 0.7313, 0.0511, 0.7375], ["O", 0.4846, 0.3644, 0.3739], ["Ge", 0.7077, 0.5803, 0.323], ["Hf", 0.0076, 0.6366, 0.2913], ["Hf", 0.9611, 0.5692, 0.4235], ["Hf", 0.4101, 0.485, 0.3361], ["Ge", 0.7519, 0.8734, 0.4921], ["O", 0.9007, 0.944, 0.2529], ["O", 0.7145, 0.5376, 0.6093], ["O", 0.1248, 0.5207, 0.6562], ["O", 0.343, 0.4169, 0.7281], ["O", 0.8468, 0.1637, 0.2489], ["Ge", 0.1724, 0.0803, 0.4701], ["Ge", 0.2319, 0.5811, 0.3224], ["O", 0.5868, 0.6099, 0.3144], ["O", 0.4625, 0.9231, 0.6618], ["Hf", 0.8214, 0.6917, 0.7718], ["O", 0.6775, 0.4391, 0.2961], ["Ge", 0.9813, 0.9733, 0.5568], ["O", 0.6486, 0.8911, 0.696], ["O", 0.9214, 0.3716, 0.7192], ["O", 0.4042, 0.5619, 0.5386], ["Ge", 0.0709, 0.2113, 0.7608], ["O", 0.4682, 0.507, 0.6253], ["O", 0.3125, 0.2136, 0.456], ["O", 0.9739, 0.5816, 0.5933], ["O", 0.6912, 0.3463, 0.7535], ["O", 0.865, 0.9413, 0.4483], ["Ge", 0.1903, 0.9197, 0.5447], ["O", 0.312, 0.1925, 0.8549], ["Ge", 0.8474, 0.0421, 0.2805], ["Ge", 0.2255, 0.7034, 0.4953], ["O", 0.7018, 0.9311, 0.3053], ["O", 0.9689, 0.6173, 0.3563], ["O", 0.366, 0.0801, 0.6635], ["Ge", 0.5013, 0.8043, 0.6574], ["Ge", 0.5814, 0.4823, 0.4147], ["O", 0.2527, 0.338, 0.3705], ["Ge", 0.2239, 0.9901, 0.288], ["O", 0.9447, 0.4666, 0.8071], ["Ge", 0.0783, 0.4234, 0.7036], ["O", 0.1495, 0.7172, 0.8059], ["O", 0.8317, 0.2851, 0.3485], ["O", 0.7858, 0.3956, 0.432], ["O", 0.4845, 0.6636, 0.7981], ["O", 0.0808, 0.0907, 0.5153], ["Ge", 0.8136, 0.477, 0.5933], ["O", 0.5261, 0.3666, 0.6832], ["Ge", 0.2432, 0.4706, 0.5261], ["O", 0.248, 0.4613, 0.4654], ["O", 0.9784, 0.0801, 0.5978], ["Ge", 0.1082, 0.5613, 0.8015], ["O", 0.9076, 0.8926, 0.3509], ["Hf", 0.6247, 0.7844, 0.8443], ["Ge", 0.3211, 0.9203, 0.6723], ["Ge", 0.559, 0.4328, 0.626], ["O", 0.0613, 0.8978, 0.5782], ["O", 0.2128, 0.7881, 0.5451], ["Ge", 0.453, 0.07, 0.3368], ["O", 0.6547, 0.8891, 0.7831], ["Ge", 0.4685, 0.3221, 0.8521], ["O", 0.9468, 0.4682, 0.2661], ["O", 0.6257, 0.6624, 0.8911], ["O", 0.0063, 0.4325, 0.4288], ["O", 0.5394, 0.8259, 0.3857], ["O", 0.8737, 0.5843, 0.7357], ["Hf", 0.941, 0.0443, 0.3917], ["O", 0.3214, 0.5392, 0.2872], ["O", 0.2186, 0.9635, 0.8153], ["O", 0.4458, 0.6928, 0.7058], ["Ge", 0.7484, 0.4548, 0.4838], ["O", 0.7367, 0.5639, 0.8231], ["O", 0.4874, 0.5532, 0.4076], ["H", 0.3589, 0.0988, 0.23], ["H", 0.1261, 0.2598, 0.265], ["H", 0.1989, 0.4048, 0.2617], ["H", 0.4615, 0.349, 0.2057], ["H", 0.1499, 0.4466, 0.8539], ["H", 0.8616, 0.8313, 0.8534], ["H", 0.5936, 0.9189, 0.9175], ["H", 0.8743, 0.5869, 0.8979]]}, "structure_after_r2scan": {"lattice_angstrom": [[12.271, 0.0, 0.0], [-6.135, 10.627, 0.0], [0.0, 0.0, 28.149]], "sites_fractional": [["Mo", 0.1479, 0.6361, 0.0713], ["Te", 0.814, 0.2982, 0.0058], ["Te", 0.8124, 0.2966, 0.1363], ["Mo", 0.3158, 0.962, 0.0695], ["Te", 0.9816, 0.6297, 0.0067], ["Te", 0.9805, 0.6322, 0.1358], ["Mo", 0.1455, 0.1348, 0.0701], ["Te", 0.8122, 0.7987, 0.0053], ["Te", 0.8129, 0.797, 0.1356], ["Mo", 0.3181, 0.4645, 0.0707], ["Te", 0.9792, 0.1312, 0.0059], ["Te", 0.9804, 0.1306, 0.1359], ["Mo", 0.4735, 0.7916, 0.071], ["Te", 0.1462, 0.4638, 0.009], ["Te", 0.1466, 0.4642, 0.1333], ["Mo", 0.4747, 0.2918, 0.0707], ["Te", 0.1445, 0.9632, 0.0075], ["Te", 0.1435, 0.9617, 0.1315], ["Mo", 0.6463, 0.6379, 0.0703], ["Te", 0.3137, 0.2978, 0.0058], ["Te", 0.3115, 0.2965, 0.1347], ["Mo", 0.819, 0.9642, 0.071], ["Te", 0.4786, 0.6308, 0.0056], ["Te", 0.4796, 0.6308, 0.1358], ["Mo", 0.6477, 0.1362, 0.0703], ["Te", 0.3126, 0.7958, 0.0055], ["Te", 0.3133, 0.799, 0.1359], ["Mo", 0.8194, 0.4637, 0.0712], ["Te", 0.4799, 0.1309, 0.0054], ["Te", 0.4788, 0.1269, 0.1336], ["Mo", 0.9728, 0.7914, 0.0698], ["Te", 0.647, 0.4641, 0.0101], ["Te", 0.6478, 0.4667, 0.1321], ["Mo", 0.9743, 0.2923, 0.0711], ["Te", 0.6463, 0.9633, 0.0096], ["Te", 0.6468, 0.9642, 0.133], ["Ge", 0.15, 0.8452, 0.7718], ["O", 0.2049, 0.8129, 0.6372], ["O", 0.4391, 0.4269, 0.8158], ["Hf", 0.8447, 0.2616, 0.4182], ["O", 0.1789, 0.5299, 0.7494], ["O", 0.387, 0.1095, 0.3949], ["Ge", 0.6859, 0.5682, 0.8795], ["O", 0.5045, 0.2827, 0.221], ["O", 0.1835, 0.9565, 0.4843], ["O", 0.6062, 0.4514, 0.471], ["O", 0.2176, 0.1091, 0.3236], ["O", 0.6873, 0.9648, 0.5138], ["O", 0.132, 0.6955, 0.4479], ["Ge", 0.6466, 0.9676, 0.3643], ["O", 0.0054, 0.2341, 0.4173], ["O", 0.0961, 0.2929, 0.7032], ["Ge", 0.2767, 0.123, 0.7978], ["O", 0.1157, 0.0753, 0.412], ["Ge", 0.3679, 0.1715, 0.61], ["O", 0.1865, 0.1539, 0.7541], ["O", 0.561, 0.2568, 0.8335], ["O", 0.9213, 0.2063, 0.522], ["O", 0.5636, 0.4168, 0.8979], ["O", 0.7238, 0.1899, 0.4736], ["O", 0.098, 0.4472, 0.3385], ["Ge", 0.7528, 0.1255, 0.5224], ["O", 0.1567, 0.3272, 0.8031], ["O", 0.5137, 0.1924, 0.3044], ["O", 0.2088, 0.5483, 0.8413], ["O", 0.2694, 0.8971, 0.7295], ["Ge", 0.7936, 0.2331, 0.6272], ["Hf", 0.9422, 0.3253, 0.2948], ["Ge", 0.9337, 0.8656, 0.2955], ["O", 0.9122, 0.1177, 0.7625], ["O", 0.4098, 0.3683, 0.2885], ["O", 0.8529, 0.696, 0.289], ["Ge", 0.0125, 0.2337, 0.573], ["O", 0.3096, 0.6002, 0.3787], ["O", 0.7628, 0.4037, 0.5383], ["O", 0.5871, 0.7825, 0.6094], ["O", 0.8073, 0.8232, 0.8245], ["O", 0.5706, 0.0533, 0.3663], ["O", 0.7034, 0.1395, 0.5795], ["Ge", 0.5827, 0.7627, 0.7401], ["O", 0.8205, 0.6258, 0.9155], ["Hf", 0.4686, 0.6945, 0.4373], ["Ge", 0.5268, 0.3287, 0.2813], ["O", 0.6863, 0.7036, 0.7368], ["Hf", 0.3034, 0.2104, 0.3843], ["O", 0.4146, 0.1904, 0.7575], ["O", 0.3786, 0.7596, 0.4777], ["O", 0.7787, 0.0653, 0.3986], ["O", 0.5031, 0.305, 0.5892], ["Hf", 0.15, 0.4063, 0.4047], ["Hf", 0.3311, 0.4859, 0.7874], ["O", 0.326, 0.9477, 0.3158], ["O", 0.1906, 0.6903, 0.2975], ["O", 0.2803, 0.2304, 0.6388], ["O", 0.0038, 0.8291, 0.7641], ["Hf", 0.1601, 0.6526, 0.6054], ["O", 0.1772, 0.5786, 0.5353], ["O", 0.3287, 0.0643, 0.5641], ["O", 0.7317, 0.5765, 0.383], ["Ge", 0.8564, 0.4472, 0.7494], ["O", 0.114, 0.3307, 0.2574], ["O", 0.9568, 0.2979, 0.6158], ["O", 0.7701, 0.3611, 0.6345], ["O", 0.355, 0.6897, 0.614], ["O", 0.618, 0.7368, 0.4765], ["O", 0.7557, 0.1483, 0.679], ["O", 0.1696, 0.3488, 0.5601], ["Ge", 0.4583, 0.6353, 0.5934], ["O", 0.6095, 0.0979, 0.7677], ["O", 0.2798, 0.0523, 0.2305], ["Ge", 0.5741, 0.2156, 0.7756], ["Hf", 0.353, 0.2812, 0.7029], ["O", 0.0772, 0.8637, 0.2815], ["O", 0.8791, 0.6139, 0.4758], ["O", 0.8355, 0.8611, 0.5417], ["O", 0.9575, 0.1402, 0.3262], ["O", 0.6014, 0.8996, 0.8848], ["Hf", 0.7334, 0.0557, 0.737], ["O", 0.4872, 0.3663, 0.3733], ["Ge", 0.7127, 0.5884, 0.3209], ["Hf", 0.0133, 0.6486, 0.2903], ["Hf", 0.9625, 0.5751, 0.4223], ["Hf", 0.4158, 0.4947, 0.3341], ["Ge", 0.7518, 0.8751, 0.4927], ["O", 0.8936, 0.9486, 0.2551], ["O", 0.7191, 0.5452, 0.6093], ["O", 0.1372, 0.5262, 0.6525], ["O", 0.343, 0.4246, 0.7266], ["O", 0.846, 0.1717, 0.2517], ["Ge", 0.1752, 0.0927, 0.4707], ["Ge", 0.2369, 0.5924, 0.3227], ["O", 0.5931, 0.6211, 0.3148], ["O", 0.466, 0.9327, 0.6609], ["Hf", 0.8204, 0.6954, 0.7706], ["O", 0.6818, 0.4515, 0.2907], ["Ge", 0.9832, 0.9813, 0.5575], ["O", 0.6518, 0.8981, 0.6945], ["O", 0.9279, 0.3847, 0.7133], ["O", 0.4063, 0.5702, 0.537], ["Ge", 0.0736, 0.2174, 0.7594], ["O", 0.474, 0.5187, 0.623], ["O", 0.3073, 0.234, 0.4573], ["O", 0.9773, 0.5877, 0.5944], ["O", 0.6947, 0.348, 0.7487], ["O", 0.8651, 0.9396, 0.449], ["Ge", 0.1944, 0.9294, 0.5444], ["O", 0.3169, 0.198, 0.8529], ["Ge", 0.844, 0.049, 0.283], ["Ge", 0.2285, 0.7135, 0.4939], ["O", 0.695, 0.9467, 0.3081], ["O", 0.9739, 0.6247, 0.3553], ["O", 0.3691, 0.0886, 0.6626], ["Ge", 0.507, 0.8154, 0.6557], ["Ge", 0.5851, 0.4854, 0.413], ["O", 0.2566, 0.3494, 0.369], ["Ge", 0.2331, 0.0025, 0.2888], ["O", 0.947, 0.4677, 0.8033], ["Ge", 0.0842, 0.4293, 0.7001], ["O", 0.151, 0.7212, 0.8025], ["O", 0.8357, 0.2906, 0.3498], ["O", 0.7887, 0.4014, 0.4318], ["O", 0.4843, 0.67, 0.7957], ["O", 0.0793, 0.0976, 0.5154], ["Ge", 0.8171, 0.4834, 0.5931], ["O", 0.5268, 0.3764, 0.6822], ["Ge", 0.2457, 0.4802, 0.524], ["O", 0.2588, 0.4824, 0.463], ["O", 0.9843, 0.0906, 0.5985], ["Ge", 0.1101, 0.5653, 0.7983], ["O", 0.9093, 0.8978, 0.3519], ["Hf", 0.6256, 0.7913, 0.8433], ["Ge", 0.3238, 0.9286, 0.671], ["Ge", 0.5625, 0.4424, 0.6251], ["O", 0.0663, 0.9081, 0.5784], ["O", 0.215, 0.7967, 0.544], ["Ge", 0.4496, 0.0735, 0.3474], ["O", 0.6564, 0.8949, 0.7813], ["Ge", 0.4724, 0.329, 0.8502], ["O", 0.9505, 0.4786, 0.2674], ["O", 0.6213, 0.6639, 0.8868], ["O", 0.0095, 0.4398, 0.4291], ["O", 0.5521, 0.8225, 0.3898], ["O", 0.8739, 0.5897, 0.7338], ["Hf", 0.9429, 0.0485, 0.3929], ["O", 0.3237, 0.5473, 0.2873], ["O", 0.2209, 0.9695, 0.8134], ["O", 0.4479, 0.7013, 0.7032], ["Ge", 0.7519, 0.4616, 0.4833], ["O", 0.7386, 0.5679, 0.8216], ["O", 0.4909, 0.556, 0.4069], ["H", 0.3673, 0.1236, 0.2291], ["H", 0.1255, 0.2631, 0.2695], ["H", 0.1967, 0.4074, 0.262], ["H", 0.4581, 0.3185, 0.2064], ["H", 0.1608, 0.4745, 0.8609], ["H", 0.8672, 0.844, 0.85], ["H", 0.6041, 0.9233, 0.9177], ["H", 0.8662, 0.5821, 0.9092]]}, "definitions": "The barrier for holes is the channel's valence edge less the insulator's, and that for electrons is the insulator's conduction edge less the channel's. By our own rule, the glass's valence edge passes over one filled level for every 20 anions, which in oxides usually puts it 0.2 to 0.7 eV under the highest, and with nitrogen can put it further. Its conduction edge passes over up to as many empty levels that are spread over fewer than ten atoms.", "run_times": ["r²SCAN and HSE06 on the channel in our DFT code, 2 runs (3 to 12 atoms): 17 to 235 s each on 16 vCPUs (AMD EPYC, Intel Xeon).", "melt, quench and vibrations of the glass with PET-MAD, 6 runs (111 atoms): 2,242 to 2,909 s each on 4 vCPUs (AMD EPYC).", "r²SCAN relaxation of the glass in our DFT code, 6 runs (111 atoms): 162 to 898 s each on 16 vCPUs (AMD EPYC).", "levels of the glass in our DFT code, once with HSE06 and twice with dielectric-dependent PBE0, 6 runs (111 atoms): 508 to 974 s each on 16 vCPUs (AMD EPYC).", "melt and quench of the film with PET-MAD, 16 runs (162 atoms): 1,627 to 1,963 s each on 4 vCPUs (AMD EPYC, Intel Xeon).", "relaxation of the sheet on the film with PET-MAD and D3, 16 runs (198 atoms): 439 to 811 s each on 4 vCPUs (AMD EPYC, Intel Xeon).", "r²SCAN+rVV10 relaxation of the stack in our DFT code, 16 runs (198 atoms): 137 to 409 s each on 16 vCPUs (AMD EPYC)."]}